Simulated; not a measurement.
{"formula": "RuSe2", "space_group": "C2/m", "property": "spin–orbit splittings at the band edges", "method": {"name": "r²SCAN with spin–orbit coupling", "program": "dft", "known_error": "In our tests on 11 semiconductors with no atom heavier than tellurium, r²SCAN's split-off energies were typically 5% under the measured ones (in Carrier and Wei, arXiv:cond-mat/0403409), while its gaps are usually too narrow, and its spin splittings have had only one test against measurement (Sakano et al., arXiv:1205.3005)."}, "notes": ["The bands, and so the gap, were made self-consistent with spin–orbit coupling, with no atom moved.", "The crystal has an inversion, which with time reversal keeps every level twofold, so no band's spins are split.", "Coordinates of k are in the reciprocal axes of the conventional cell."], "caution": "The crystal's structure or ground state is in some doubt; see the notes after the results.", "structure": {"cell": {"a": 12.323, "b": 3.567, "c": 5.738, "beta": 101.46}, "sites": [["Ru", "4i", 0.2487, 0, 0.3018], ["Se", "4i", 0.147, 0, 0.8657], ["Se", "4i", 0.3864, 0, 0.6536]], "relaxed_in": "r²SCAN+rVV10", "starting_structure": "a calculated one from the Alexandria database"}, "values": {"r²SCAN_gap_without_the_coupling_eV": 0.36, "r²SCAN_gap_with_the_coupling_eV": 0.37, "valence_top_at": "near k = (0.17, 0, −0.21)", "conduction_bottom_at": "near k = (0.01, 0.4, 0.01)", "valence_spin_splitting_meV": 0, "valence_spin_splitting_coefficient_α_eV_Å": 0, "conduction_spin_splitting_meV": 0, "conduction_spin_splitting_coefficient_α_eV_Å": 0}, "measured": ["Measured on RuSe2 (Pa-3): band gap 0.9 eV.", "Measured on RuSe2 (Pa-3): optical gap 1.0 eV (300 K, direct)."], "ground_state": {"method": "r²SCAN+rVV10", "program": "dft", "energy_above_hull_meV_per_atom": 139, "magnetic_order": "none"}, "notes_on_the_results": {"notes": ["Without the coupling, neither edge is a threefold level that lies clear of the other bands, so no split-off energy is given.", "The remaining notes are on the crystal's structure and ground state.", "The crystal lies 139 meV per atom above another structure of this formula, a measured one (COD 9014395) in space group Pa-3.", "In r²SCAN+rVV10, a gap as narrow as this crystal's is often half the real one, or less."]}, "run_times": {"this_property": ["r²SCAN single point, 2 runs (6 atoms): 6 s (80 k-points) and 10 s (360 k-points) on 4 vCPUs.", "r²SCAN single point with band energies (6 atoms, 200 k-points, bands at 284 k-points): 8 s on 16 vCPUs (AMD EPYC).", "r²SCAN single point with band energies, 2 runs (6 atoms, 200 k-points): 9 s (bands at 11 k-points) and 11 s (bands at 38 k-points) on 4 vCPUs.", "r²SCAN+SOC single point with band energies (6 atoms, 128 k-points, with a search for the band edges over many further k-points): 8 s on 16 vCPUs (AMD EPYC).", "Together these used 6.7 vCPU-minutes."]}}